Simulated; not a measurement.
{"formula": "C22H40N14S4", "space_group": "P-1", "property": "effective masses", "method": {"name": "r²SCAN+rVV10 without spin–orbit coupling or phonons, as the bare bands' conductivity masses, averaged over each edge's carriers at 300 K", "program": "The DFT code and BoltzTraP2 26.3.1"}, "notes": ["A carrier's mass is the harmonic mean over directions.", "The distance to the next band is the least at one k-point, among the states within 0.1 eV of the edge.", "A density-of-states mass gives the effective density of states at 300 K, and can lie under the conductivity mass where a band isn't parabolic.", "Values are capped at 50 mₑ. A heavier mass is only rough, and the interpolation's noise can make it far too light.", "Coordinates of k are in the reciprocal axes of the conventional cell.", "The remaining notes are on the crystal's structure and ground state.", "In a crystal of molecules, the gap in r²SCAN+rVV10 was typically 35 to 45% narrower than by G₀W₀ in our tests."], "values": {"electron_mass_mₑ": 15, "electron_masses_by_direction_mₑ": {"at 5° from a": 6.1, "at 5° from the normal to the ab plane": 26, "normal to the ac plane": "over 50"}, "electron_density_of_states_mass_mₑ": 9.7, "effective_density_of_conduction_states_at_300_K_per_cm3": 7.6e+20, "conduction_bottom_at": "zone-boundary point k = (0, 0.5, 0.5)", "distance_to_the_next_conduction_band_eV": 0.0, "hole_mass_mₑ": 9.5, "hole_masses_by_direction_mₑ": {"at 9° from a": 5.0, "at 20° from [01−1]": 11, "at 24° from b": 44}, "hole_density_of_states_mass_mₑ": 8.8, "effective_density_of_valence_states_at_300_K_per_cm3": 6.5e+20, "valence_top_at": "zone-boundary point k = (0, 0.5, 0)", "distance_to_the_next_valence_band_eV": 0.0}, "structure": {"cell": {"a": 7.701, "b": 9.039, "c": 11.018, "alpha": 89.23, "beta": 82.3, "gamma": 86.54}, "sites": [["C", "2i", 0.014, 0.2048, 0.1172], ["C", "2i", 0.0441, 0.8909, 0.6649], ["C", "2i", 0.0448, 0.5608, 0.2846], ["C", "2i", 0.0459, 0.0995, 0.2066], ["C", "2i", 0.214, 0.0839, 0.9749], ["C", "2i", 0.2422, 0.9769, 0.064], ["C", "2i", 0.3133, 0.0738, 0.8493], ["C", "2i", 0.3478, 0.7613, 0.395], ["C", "2i", 0.4232, 0.5698, 0.8007], ["C", "2i", 0.4276, 0.8862, 0.45], ["C", "2i", 0.4218, 0.0295, 0.4015], ["H", "2i", 0.0225, 0.6712, 0.1221], ["H", "2i", 0.0443, 0.1465, 0.3969], ["H", "2i", 0.0822, 0.7029, 0.8615], ["H", "2i", 0.0842, 1.0003, 0.6329], ["H", "2i", 0.1107, 0.4277, 0.4251], ["H", "2i", 0.1583, 0.8129, 0.6582], ["H", "2i", 0.1909, 0.5307, 0.1179], ["H", "2i", 0.2332, 0.3913, 0.281], ["H", "2i", 0.2325, 0.1164, 0.7811], ["H", "2i", 0.2463, 0.7148, 0.4611], ["H", "2i", 0.2799, 0.387, 0.8107], ["H", "2i", 0.2866, 0.7982, 0.3153], ["H", "2i", 0.3325, 0.8814, 0.0399], ["H", "2i", 0.3198, 0.5303, 0.6447], ["H", "2i", 0.3611, 0.9597, 0.8284], ["H", "2i", 0.3596, 0.0536, 0.3201], ["H", "2i", 0.3811, 0.4213, 0.9409], ["H", "2i", 0.4284, 0.1405, 0.8424], ["H", "2i", 0.4474, 0.672, 0.3691], ["H", "2i", 0.45, 0.6869, 0.6387], ["N", "2i", 0.0898, 0.5909, 0.1659], ["N", "2i", 0.0964, 0.1977, 0.0027], ["N", "2i", 0.1336, 0.4498, 0.3337], ["N", "2i", 0.1603, 0.9838, 0.1777], ["N", "2i", 0.3475, 0.4545, 0.858], ["N", "2i", 0.3969, 0.5973, 0.6854], ["N", "2i", 0.493, 0.1411, 0.4504], ["S", "2i", 0.123, 0.3392, 0.6294], ["S", "2i", 0.4512, 0.3189, 0.1267]], "relaxed_in": "r²SCAN+rVV10", "starting_structure": "a measured one from the Crystallography Open Database"}, "ground_state": {"method": "r²SCAN+rVV10", "program": "dft", "energy_above_hull_meV_per_atom": 122, "magnetic_order": "none"}, "notes_on_the_results": {"notes": ["Electrons, whose edge lies at the zone-boundary point k = (0, 0.5, 0.5): 6.06 mₑ at 5° from a, 26.4 at 5° from the normal to the ab plane and 440 normal to the ac plane, with a harmonic mean of 14.6. Their density-of-states mass, with all bands and valleys, is 9.73 mₑ. At the edge's own wavevector, the next band lies 0.05 eV higher. Among the states within 0.1 eV of the edge, that vertical distance falls to zero."], "on_the_method": {"known_error": "We have no test on crystals of molecules or on bands as narrow as its electrons' and holes', whose masses depend strongly on the functional, and whose real carriers often hop as small polarons."}}, "run_times": {"this_property": ["r²SCAN+rVV10 single point with band energies, 5 runs (80 atoms, 12 k-points): from 14 s (bands at 14 k-points) to 2.0 min (bands at 320 k-points) on 16 vCPUs, summing to 5.9 min.", "BoltzTraP2, band interpolation and Boltzmann transport (80 atoms, 10 bands, 312 irreducible k-points): 4 s on 4 vCPUs (AMD EPYC).", "Together these used 95 vCPU-minutes."]}}